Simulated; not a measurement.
{"material": "amorphous Al₇₉Zr₂₁ oxide", "nominal_atomic_percent": {"Al": 30.33, "O": 61.61, "Zr": 8.06}, "how_its_cells_were_made": "The learned potential PET-MAD-S 1.6 cooled 6 melts of about 99 atoms (starting temperature 3500 to 4100 K) at 76 to 90 K/ps, with its pressure corrected to DFT's, to 45% of their starting temperature, and then to 300 K in a few ps. VASP, in r²SCAN+rVV10 without spin, then relaxed each glass's atoms and volume at 0 K. Springs kept the hot anions from pairing. So fast a quench leaves more disorder than a real glass has, and the composition may really crystallise or unmix.", "cell": "Number 4 of 6. One cell's values scatter about the glass's.", "atoms_in_the_cell": {"Al": 30, "O": 61, "Zr": 8}, "structure": {"method": "A learned potential's quench, last relaxed in r²SCAN+rVV10 by our DFT code.", "cubic_cell_side_angstrom": 10.259, "positions_angstrom": {"Al": [[3.95, 9.27, 8.54], [2.34, 7.27, 3.5], [5.33, 0.31, 5.93], [3.37, 3.98, 0.23], [8.42, 5.65, 8.13], [4.85, 5.8, 2.58], [6.61, 3.54, 9.68], [5.55, 0.2, 2.75], [7.79, 9.99, 4.76], [0.64, 5.26, 2.66], [2.79, 7.06, 0.7], [1.95, 5.82, 8.35], [0.59, 9.4, 3.51], [4.08, 6.19, 5.9], [6.64, 8.84, 0.31], [7.59, 2.51, 2.34], [1.63, 4.58, 5.2], [9.25, 4.33, 0.61], [4.1, 2.57, 2.46], [4.99, 1.85, 8.5], [6.56, 6.93, 5.09], [7.76, 6.66, 2.26], [8.48, 10.07, 1.73], [3.67, 10.04, 0.73], [1.19, 0.19, 8.81], [9.43, 8.45, 7.92], [2.97, 0.34, 3.83], [4.29, 3.09, 5.62], [1.95, 8.53, 6.33], [6.63, 8.32, 7.25]], "O": [[2.04, 10.06, 5.4], [0.41, 7.78, 6.79], [5.35, 9.39, 1.35], [1.01, 3.02, 5.73], [7.87, 9.42, 7.86], [4.5, 1.7, 6.8], [3.63, 2.32, 4.19], [7.29, 10.06, 3.08], [3.68, 7.04, 2.27], [6.79, 8.68, 5.41], [0.5, 7.68, 4.15], [1.97, 0.3, 0.23], [9.01, 1.5, 1.93], [10.18, 1.75, 9.62], [10.09, 9.35, 1.9], [1.45, 6.89, 9.63], [5.91, 1.95, 2.37], [10.21, 4.99, 4.32], [4.7, 10.17, 4.35], [7.62, 0.08, 0.15], [5.68, 6.73, 6.72], [9.15, 2.17, 7.04], [1.01, 5.28, 6.9], [2.08, 4.18, 9.1], [1.29, 6.79, 1.79], [3.78, 5.72, 10.25], [5.11, 9.37, 7.21], [6.8, 2.12, 8.63], [2.36, 9.27, 7.9], [7.65, 3.54, 0.83], [10.11, 9.27, 9.48], [8.13, 7.14, 6.87], [6.27, 6.16, 1.64], [4.41, 0.5, 9.42], [8.64, 4.78, 6.57], [10.15, 10.19, 7.4], [7.95, 6.7, 4.03], [9.41, 4.42, 9.13], [2.65, 2.73, 1.23], [2.32, 9.04, 3.09], [2.92, 7.41, 5.33], [9.53, 10.07, 4.69], [0.33, 3.79, 1.61], [9.03, 7.03, 9.1], [3.5, 6.42, 7.71], [4.42, 4.21, 1.94], [4.81, 3.36, 9.5], [9.21, 5.85, 1.58], [1.22, 1.02, 3.36], [6.96, 1.03, 5.65], [3.78, 0.75, 2.21], [5.17, 6.14, 4.34], [5.88, 3.76, 5.88], [2.19, 5.37, 3.66], [1.63, 1.63, 7.73], [6.82, 5.08, 8.83], [8.0, 3.24, 3.85], [6.1, 7.95, 9.11], [3.34, 4.54, 5.87], [3.58, 8.42, 10.09], [7.99, 8.16, 1.29]], "Zr": [[9.62, 6.52, 5.44], [5.14, 6.22, 8.89], [10.1, 7.68, 0.49], [0.56, 3.32, 7.89], [0.55, 1.1, 5.84], [0.87, 1.67, 1.41], [7.7, 3.15, 5.74], [8.56, 0.87, 8.68]]}}, "density": {"method": "The volume that VASP's r²SCAN+rVV10 gave after the learned potential's quench.", "known_error": "It was 4% from the measured density (root mean square) in 45 oxide glasses and dense films.", "g_per_cm3": 3.87}, "thermal_conductivity": {"method": "Calculated by the harmonic theory of Allen and Feldman, in r²SCAN+rVV10 without spin, by our plane-wave PAW DFT code. That relaxed the cell's atoms again at its volume, to 0.003 eV/Å, and found its force constants by perturbation theory, at 500 eV and Γ. They were interpolated to 4×4×4 wavevectors, with the long-ranged forces of the Born charges. A mode's diffusivity sums its couplings to the others by the heat flux, and we gave that sum's delta function a Gaussian's standard deviation of 1.5 meV, which is four spacings of the lower half of the modes. The modes have Bose–Einstein statistics, and the structure is frozen at every temperature. Anharmonicity, the long free paths of sound waves, any electrons' heat and a film's interfaces are left out.", "known_error": "It usually reads low, and it failed its check on films. For about 55 bulk oxide glasses at room temperature, it gave a median 0.8 of the measured value, and 0.65 to 1.1 for eight in ten. About a quarter of those were measured as diffusivities, which we multiplied by our own heat capacities. For 19 oxide and nitride films the median was 0.8 too, but that range was 0.5 to 1.6, and it predicted the changes between one laboratory's films no better than assuming none. In–Zn and In–Ga–Zn oxides read 0.45 to 0.75, and no oxide of Hf or Zr could be checked. Other temperatures are nearly unchecked, and the cold values can be much lower still, as Si₃N₄'s was at 100 K.", "at_300_k_w_per_m_k": 1.34, "along_x_y_and_z_at_300_k_w_per_m_k": [1.39, 1.3, 1.34], "by_temperature_w_per_m_k": {"100 K": 0.518, "150 K": 0.815, "200 K": 1.05, "250 K": 1.22, "300 K": 1.34, "400 K": 1.51, "500 K": 1.6, "600 K": 1.66}}, "dielectric_response": {"method": "Perturbation theory in r²SCAN+rVV10 by our DFT code, on a shifted 2×2×2 mesh, with the ions' part from the harmonic modes at Γ. One soft mode can dominate that part in a cell.", "known_error": "These weren't themselves checked against measurements. In 356 oxide cells both constants were a median 2% above those of a method in VASP, whose static constant erred by about 25% against measured oxides. That one was 1.6 to 1.8 times too high for five of nine films with much La or Zr, and only 0.4 to 0.6 of the four highest measured constants, those of Nb₂O₅, SrTa₂O₆, LaLuO₃ and a bismuth borate.", "electronic_dielectric_constant": 3.32, "static_dielectric_constant": 11.8, "mean_born_charges_e": {"Al": 2.9, "O": -2.03, "Zr": 4.65}}, "run_times": ["r²SCAN+rVV10 relaxation, perturbation theory with a field and Allen–Feldman sums in our DFT code (99 atoms): 363 s on 16 vCPUs (AMD EPYC)."]}